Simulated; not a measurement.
{"formula": "Rb2CaThO4", "space_group": "P2/m", "property": "orbital make-up of the electronic states", "method": {"name": "r²SCAN, with Löwdin's projections of the states", "program": "our DFT code", "known_error": "In our tests on 61 crystals, our DFT code and VASP agreed within 0.05 eV on a centre and 1 point on a share nine times in ten, but another choice of orbitals often changes a share by 10 to 60% of itself, and typically moves a centre by 0.1 eV, or by 0.3 for an early metal's d and 0.7 for a metal's p."}, "notes": ["Our DFT code projects the states on free atoms' orbitals, made orthogonal by Löwdin's method, and our own script averages over energy, so counts and shares are approximate.", "A shell's centre is the mean energy of the middle 80% of its filled states, over all its element's atoms, and its marks are the means around their 10% and 90% points. Its count includes its share of the bonds, so a formally empty shell has one too.", "What a shell has below the lowest energy that is counted, as in the 2s bands of N, O and F, is left out, so its count can be short.", "Energies are from the valence-band top, and states are counted down to −12 eV, or −17 for Rb 4p. A shell may have gaps between its marks, so its centre is a mean and needn't be a level. Weight in a distant band can pull a mark far out, and the centre too.", "The shares of the highest filled and the lowest empty state are means over any states that are degenerate with them. Those within 0.3 eV can differ, since a flatter band nearby can outweigh that state.", "In reality the 5f states of Th are much changed by spin–orbit coupling and by correlation, which are left out, so their figures are only a rough guide.", "The empty d shell of Ca is projected on for the shares, and not for the counts.", "The d shells of Ca and Th are wide enough to take in part of the neighbours' states, so their weight in the filled states can be too high.", "The f shell of Th is empty in the free atom, so its count is mixed in from other states, and its weight in the filled states depends much on the projection.", "These states are calculated without spin–orbit coupling, which would split Rb 4p, Th 5f and Th 6d.", "The remaining notes are on the crystal's structure and ground state.", "The gap in r²SCAN is typically 20 to 30% too narrow, by our tests.", "With spin–orbit coupling a gap in r²SCAN is usually too narrow, so it needn't be nearer the real one than the gap without."], "caution": "Some of these results are doubtful; see the notes after them.", "values": {"filled_shells": {"Rb 4p": {"electrons_per_atom": 5.9, "centre_eV": -10.48, "lower_mark_eV": -11.1, "upper_mark_eV": -10.1}, "Th 6d": {"electrons_per_atom": 1.5, "centre_eV": -2.24, "lower_mark_eV": -3.1, "upper_mark_eV": -1.2}, "Th 5f": {"electrons_per_atom": 0.7, "centre_eV": -1.2, "lower_mark_eV": -2.2, "upper_mark_eV": -0.3}, "O 2p": {"electrons_per_atom": 5.0, "centre_eV": -1.46, "lower_mark_eV": -2.6, "upper_mark_eV": -0.5}}, "shares_within_0.3_eV_of_the_valence_band_top_percent": {"O 2p": 82, "Th 5f": 6, "Ca 3d": 3, "the rest": 9}, "shares_within_0.3_eV_of_the_conduction_band_bottom_percent": {"Th 6d": 33, "Ca 3d": 10, "O 2p": 6, "Th 5f": 2, "the rest": 50}, "shares_of_the_highest_filled_state_percent": {"O 2p": 85, "Th 5f": 7, "the rest": 8}, "shares_of_the_lowest_empty_state_percent": {"Th 6d": 34, "Ca 3d": 12, "O 2p": 5, "the rest": 49}}, "structure": {"cell": {"a": 6.174, "b": 3.662, "c": 6.846, "beta": 107.6}, "sites": [["Rb", "1a", 0, 0, 0], ["Rb", "1e", 0.5, 0.5, 0], ["Ca", "1f", 0, 0.5, 0.5], ["Th", "1g", 0.5, 0, 0.5], ["O", "2m", 0.2422, 0, 0.6782], ["O", "2n", 0.2836, 0.5, 0.3184]], "relaxed_in": "r²SCAN", "starting_structure": "a calculated one from the Alexandria database"}, "ground_state": {"method": "r²SCAN", "program": "our DFT code", "energy_above_hull_meV_per_atom": 22, "magnetic_order": "none"}, "notes_on_the_results": {"notes": ["The highest energy at which Rb 4p holds most of the states is −9.95 eV, and the next band begins 6.80 eV above that.", "The rest of the states lies in shells that aren't named, such as most elements' outer s, or in no orbital, as between the atoms. At the conduction-band bottom it is so large that the named shells are a poor description. Most metals' empty p shells aren't projected on, so their neighbours' counts and shares take in part of that weight."]}, "run_times": {"this_property": ["Our DFT code, r²SCAN single point with density of states, 2 runs (8 atoms, 140 k-points, 1,350-point k-mesh for the density of states): 20 to 24 s each on 16 vCPUs (Intel Xeon).", "Of these, the runs added for the analysis of the shells (methods run: r²SCAN) used 5.3 vCPU-minutes.", "Of these, the runs added for the analysis of the band edges (methods run: r²SCAN) used 6.4 vCPU-minutes.", "A calculation may also rest on runs that weren't added for it."]}}